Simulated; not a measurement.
{"formula": "Li2BaSbH", "space_group": "Cmcm", "property": "effective masses", "method": {"name": "r²SCAN without spin–orbit coupling or phonons, as the bare bands' conductivity masses, averaged over each edge's carriers at 300 K", "program": "The DFT code and BoltzTraP2 26.3.1", "known_error": "In our tests against HSE06 with spin–orbit coupling, r²SCAN's mean masses were 8% off for the electrons of 12 semiconductors and 13% off for the holes of nine, which were mostly too light."}, "notes": ["A carrier's mass is the harmonic mean over directions.", "The distance to the next band is the least at one k-point, among the states within 0.1 eV of the edge.", "Spin–orbit coupling on its heavy atoms can change the masses markedly.", "Coordinates of k are in the reciprocal axes of the conventional cell."], "caution": "The crystal's structure or ground state is in some doubt; see the notes after the results.", "values": {"electron_mass_mₑ": 0.44, "electron_masses_by_direction_mₑ": {"along a": 0.26, "along b": 0.58, "along c": 0.79}, "electron_density_of_states_mass_mₑ": 0.47, "effective_density_of_conduction_states_at_300_K_per_cm3": 8e+18, "conduction_bottom_at": "zone-boundary point k = (0, 1, 0)", "distance_to_the_next_conduction_band_eV": 0.4, "hole_mass_mₑ": 0.32, "hole_masses_by_direction_mₑ": {"along c": 0.18, "along a": 0.29, "along b": 2.6}, "hole_density_of_states_mass_mₑ": 0.5, "effective_density_of_valence_states_at_300_K_per_cm3": 8.8e+18, "valence_top_at": "zone-boundary point k = (0, 1, 0)", "distance_to_the_next_valence_band_eV": 0.27}, "structure": {"cell": {"a": 4.709, "b": 12.188, "c": 7.538}, "sites": [["Li", "8f", 0, 0.1553, 0.0617], ["Ba", "4c", 0, 0.4253, 0.25], ["Sb", "4c", 0, 0.7072, 0.25], ["H", "4a", 0, 0, 0]], "relaxed_in": "r²SCAN", "starting_structure": "a calculated one from the Alexandria database"}, "ground_state": {"method": "r²SCAN", "program": "dft", "energy_above_hull_meV_per_atom": 29, "magnetic_order": "none"}, "notes_on_the_results": {"notes": ["The remaining notes are on the crystal's structure and ground state.", "Without spin–orbit coupling, a narrow gap in r²SCAN of a compound of Sb, Te, Hg or Tl can be too wide as well as too narrow."]}, "run_times": {"this_property": ["r²SCAN single point with band energies (10 atoms, 48 k-points, bands at 56 k-points): 13 s on 4 vCPUs (Intel Xeon).", "r²SCAN single point with band energies, 5 runs (10 atoms, 48 k-points): from 4 s (bands at 177 k-points) to 13 s (bands at 320 k-points) on 16 vCPUs, summing to 33 s.", "BoltzTraP2, band interpolation and Boltzmann transport (10 atoms, 4 bands, 711 irreducible k-points): 15 s on 4 vCPUs (Intel Xeon).", "Together these used 11 vCPU-minutes."]}}